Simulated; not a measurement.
{"formula": "Y2Cu2In", "space_group": "P4/mbm", "property": "surface energy and work function", "of": {"face": "(1 0 0)", "termination": "Y, with Cu at 0.41 Å beneath it as cut"}, "method": {"name": "r²SCAN on a slab", "program": "dft", "known_error": "In our r²SCAN tests, work functions were 0.2 eV too low on average and up to 0.7 (37 faces of 16 crystals), and five elements' mean surface energies within 21% of measurement; compounds' are untested."}, "notes": ["The surface stress is rough: in our test on one face of a metal, it went from 0.8 to 1.9 N/m with the mesh and the thickness.", "The cut breaks 14.2 Y–Cu (2.88 Å), 14.2 Y–In (3.35 Å) and 7.1 Cu–In (2.99 Å) bonds per nm², for the two new faces together.", "The slab is bare and stoichiometric. A learned potential (PET-OMat) chose its cut and starting positions, from which r²SCAN relaxed it. A reconstruction may have been missed, and no other thickness was tried."], "values": {"surface_energy_J_per_m2": 1.38, "work_function_eV": 3.1, "tensile_surface_stress_averaged_over_directions_N_per_m": 0.9, "outer_atoms_move_out_from_slab_middle_A": {"Y": -0.17}}, "structure": {"cell": {"a": 7.501, "c": 3.747}, "sites": [["Y", "4g", 0.174, 0.674, 0], ["Cu", "4h", 0.3808, 0.8808, 0.5], ["In", "2b", 0, 0, 0.5]], "relaxed_in": "r²SCAN", "starting_structure": "a calculated one from the Materials Project", "slab": {"atoms": 20, "thickness_A": 15.0, "surface_cell": {"a": 3.75, "b": 7.5, "gamma": 90.0}}}, "ground_state": {"method": "r²SCAN", "program": "dft", "energy_above_hull_meV_per_atom": 0, "magnetic_order": "none"}, "run_times": {"this_property": ["The learned potential PET-OMat, first guess at the structure, which DFT may not use (10 atoms): 9 s on 4 vCPUs (AMD EPYC).", "The learned potential PET-OMat, screening and relaxations of candidate slabs, 3 runs (at most 112 atoms): from 27 s (1 face) to 3.6 min (10 faces) on 16 vCPUs, summing to 4.6 min.", "r²SCAN relaxation in a fixed cell, 5 runs (cell with vacuum, 5 steps): from 55 s (20 atoms, 50 k-points) to 4.6 min (60 atoms, 20 k-points) on 16 vCPUs (AMD EPYC), summing to 9.4 min.", "r²SCAN single point, 9 runs: from 17 s (10 atoms, 1,080 k-points) to 3.6 min (60 atoms, 45 k-points, cell with vacuum) on 16 vCPUs (AMD EPYC), summing to 11 min.", "Together these used 6.8 vCPU-hours.", "These runs were for 5 cuts of its faces together."]}}